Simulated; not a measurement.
{"material": "amorphous Si₆₅N₁₈C₁₇ at 2.502 g/cm³", "nominal_atomic_percent": {"C": 17.0, "N": 18.0, "Si": 65.0}, "how_its_cells_were_made": "Learned potentials (NEPs) cooled 6 melts of about 100 atoms (starting temperature 3300 to 3700 K) at 7.3 to 31 K/ps, at the stated density. Of several coolings of each, the amorphous one of lowest energy was annealed by the learned potential PET-MAD. The amorphous ones were 1 from NEP89 and 5 from the NEP fitted to PBEsol. VASP, in r²SCAN+rVV10 without spin, then relaxed each glass's atoms at 0 K. Springs hindered gas molecules from forming while it was hot. The density is an input. So fast a quench leaves far more dangling bonds than a real film has, and the composition may really crystallise or unmix.", "cell": "Number 3 of 6. One cell's values scatter about the glass's.", "atoms_in_the_cell": {"C": 17, "N": 18, "Si": 65}, "structure": {"method": "A learned potential's quench, last relaxed in r²SCAN+rVV10 by our DFT code.", "cubic_cell_side_angstrom": 11.484, "positions_angstrom": {"C": [[5.13, 7.34, 6.49], [1.97, 0.67, 4.38], [10.3, 1.1, 4.8], [10.86, 11.16, 7.54], [2.41, 8.04, 6.83], [3.09, 3.15, 8.75], [1.15, 8.16, 2.49], [4.11, 8.17, 1.77], [7.16, 0.56, 6.12], [11.26, 11.12, 2.29], [8.57, 10.73, 0.58], [11.15, 2.8, 9.29], [5.06, 0.04, 3.82], [6.5, 8.68, 3.78], [7.52, 7.74, 1.43], [5.95, 10.42, 1.28], [6.5, 1.9, 1.65]], "N": [[9.68, 8.85, 2.98], [4.71, 0.61, 9.15], [2.93, 9.45, 4.32], [8.1, 11.17, 3.31], [1.14, 1.87, 6.87], [1.83, 0.59, 9.21], [8.98, 10.09, 5.67], [5.34, 2.56, 4.52], [6.11, 2.64, 7.88], [3.33, 1.61, 11.26], [2.84, 10.86, 1.85], [2.03, 10.73, 6.82], [3.24, 6.65, 4.28], [3.48, 2.1, 2.46], [3.62, 10.19, 10.82], [0.2, 9.68, 4.99], [4.05, 1.24, 6.51], [1.08, 9.42, 9.25]], "Si": [[1.06, 10.84, 8.27], [4.52, 1.92, 8.08], [7.04, 5.3, 10.04], [6.08, 4.39, 7.93], [9.15, 11.15, 8.43], [4.01, 3.51, 5.2], [5.97, 8.79, 5.62], [0.19, 0.0, 4.09], [2.61, 1.19, 1.27], [11.03, 4.45, 10.22], [9.86, 2.85, 3.8], [11.48, 6.53, 9.14], [5.83, 7.53, 2.33], [6.43, 10.47, 3.1], [1.15, 4.45, 0.59], [9.76, 11.06, 10.66], [2.89, 8.05, 3.25], [7.27, 9.33, 0.43], [9.73, 4.41, 5.59], [4.21, 8.86, 7.34], [8.2, 7.93, 3.22], [9.67, 2.88, 7.81], [7.59, 3.33, 1.9], [8.63, 0.13, 4.9], [3.52, 7.18, 0.19], [6.7, 6.34, 6.68], [10.07, 7.58, 7.55], [7.6, 10.22, 6.77], [3.71, 4.52, 7.4], [5.17, 1.78, 2.92], [9.39, 10.5, 2.26], [0.4, 3.22, 2.57], [6.88, 0.44, 0.57], [10.92, 1.35, 6.6], [3.42, 6.66, 6.1], [2.37, 0.82, 6.18], [1.9, 7.94, 8.67], [0.25, 1.29, 1.28], [1.4, 2.21, 8.58], [8.54, 6.59, 0.3], [3.27, 3.35, 10.74], [5.45, 1.02, 5.39], [7.52, 1.43, 7.84], [2.32, 2.48, 3.76], [1.9, 9.42, 5.73], [4.92, 5.15, 11.41], [8.79, 4.15, 11.35], [7.74, 7.35, 8.58], [4.04, 5.23, 3.7], [1.17, 6.88, 0.96], [10.74, 7.47, 11.16], [10.48, 6.63, 5.43], [10.45, 9.71, 6.44], [1.08, 9.92, 1.53], [4.04, 8.68, 9.89], [3.28, 11.01, 3.64], [0.15, 9.59, 10.76], [11.16, 8.33, 3.77], [3.32, 0.3, 10.1], [5.77, 5.14, 2.16], [10.32, 1.87, 10.83], [6.48, 9.08, 9.7], [6.35, 0.13, 9.6], [8.2, 6.11, 4.82], [4.19, 9.93, 0.98]]}}, "density": {"method": "It's an input.", "g_per_cm3": 2.5}, "pressure": {"method": "The static pressure at that density, in r²SCAN+rVV10 by our DFT code.", "known_error": "It was within 1.5 GPa of VASP's in 19 films. It depends on the quench, and isn't a prediction of a deposited film's stress.", "gpa": -7.0}, "thermal_conductivity": {"method": "Calculated by the harmonic theory of Allen and Feldman, in r²SCAN+rVV10 without spin, by our plane-wave PAW DFT code. That relaxed the cell's atoms again at its volume, to 0.003 eV/Å, and found its force constants by perturbation theory, at 500 eV and the k-point (¼, ¼, ¼). They were interpolated to 4×4×4 wavevectors. The long-ranged forces of the Born charges are left out in this cell, where the filled and empty levels at that k-point, which may be a defect's, lie within 0.5 eV, and the levels there are smeared by 0.05 eV. A mode's diffusivity sums its couplings to the others by the heat flux, and we gave that sum's delta function a Gaussian's standard deviation of 1.3 meV, which is four spacings of the lower half of the modes. The modes have Bose–Einstein statistics, and the structure is frozen at every temperature. Anharmonicity, the long free paths of sound waves, any electrons' heat and a film's interfaces are left out.", "known_error": "It failed its check, and can read far too low. For 17 films of silicon nitride, silicon and carbon at room temperature, it gave a median 0.7 of the measured value, and 0.4 to 1.0 for eight in ten. It told them apart no better than one constant does. Hydrogenated silicon came out at a third of the measured value, and a bulk diamond-like carbon at under a tenth. Three carbon films read 0.8 to 1.5 at room temperature, and 0.4 to 0.9 at 100 K.", "cautions": ["Some of these results are doubtful; see the notes after them."], "at_300_k_w_per_m_k": 0.872, "along_x_y_and_z_at_300_k_w_per_m_k": [0.915, 0.713, 0.988], "by_temperature_w_per_m_k": {"100 K": 0.435, "150 K": 0.626, "200 K": 0.746, "250 K": 0.822, "300 K": 0.872, "400 K": 0.93, "500 K": 0.96, "600 K": 0.978}, "notes_on_the_results": {"cautions": ["In this cell, halving or doubling the Gaussian changes the value at 100 K by 18%."]}}, "run_times": ["r²SCAN+rVV10 relaxation, perturbation theory and Allen–Feldman sums in our DFT code (100 atoms): 550 s on 16 vCPUs (AMD EPYC)."]}